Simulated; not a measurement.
{"step": "Al(CH3)3* + CuI* → Al(CH3)3I* + Cu*", "face": "η₂-CuAl(001)", "about": "Part of a network of reactions for the thermal atomic layer deposition of CuAl on itself. The slab was cut from the crystal at rev-vdW-DF2's lattice (a = 12.064, b = 4.085, c = 6.914 Å), and is 11.3 Å thick, with its lowest 70% of atoms held and Al and Cu outermost. That cell is monoclinic, with β = 124.9°. In rev-vdW-DF2 it had the lowest surface energy of 43 endings of 6 low-index faces that aren't polar, each in its smallest cell, at chemical potentials midway between those of the film's equilibria with its two neighbouring solids. In rev-vdW-DF2's tests of this slab with Cl, CO and an adatom, a finer k-mesh than the energies' moved an energy of adsorption by up to 0.02 eV (1.6%), a wider cell (where the site was the same) by 0.01 eV (1.1%), and more held layers by 0.05 eV (3.6%), where the percentages are of those energies' mean size. The film is taken to be this form of the crystal, though it may grow in another, or be amorphous.", "method": "Plane-wave PAW DFT in our DFT code. rev-vdW-DF2 made the structures and vibrations, from starts that learned potentials proposed, and r²SCAN+rVV10, optB88-vdW and RPBE are single points on those structures. optB88-vdW is close kin to rev-vdW-DF2, so their agreement shows little, and RPBE has no dispersion, so it binds large fragments too weakly. A star marks what is adsorbed. Each fragment is alone in its cell on a clean face, where a film that grows is crowded and rough. Energies are electronic, with no zero-point energy unless they say so. The slab is Al60Cu55, with its lowest 80 atoms held, in a cell of 1.23 nm² by 30 Å, with a dipole correction. Its k-mesh is 2×2 shifted for structures and 3×3 shifted for energies, which are extrapolated from a Gaussian smearing of 0.2 eV. Each energy had a search for lower electronic states. rev-vdW-DF2's also tested for a magnet, and the other methods have spin only where it found one. Wavenumbers are with the slab held still, so by the reduced mass the stretch of a bond to one of its atoms is too low, by up to about half where that atom is much the lighter. Reactants and products are each at their lowest found, and apart, from runs that aren't among those timed here. For a metal complex that any cycle doses, a whole silane, H2, O2, O3 and N2O, that is only among the forms in which it lands from the gas. Atoms count as bonded within 1.22 times the sum of their covalent radii plus 0.1 Å, and hollows of different stacking aren't told apart.", "search": "The learned potential PET-MAD began 36 scans and 80 guesses with the bonds half made, and refined the lowest, which it also tried at 24 other places. Another learned potential climbed from 32 copies of the lowest tops. DFT tried 3 of the lowest paths, and a lower one may exist. Moves between sites and conformers are taken to be faster than the step. One calculator jumped between all these structures, which is the likely cause of any warning on its trajectory's energy.", "known_errors": ["Against 15 barriers of small molecules on Ru, Rh, Ir and NiAl, derived from measurements (three are those of functionals that match molecular beams, one of them RPBE), the mean absolute error was 0.41 eV (46% of the mean size) in rev-vdW-DF2, 0.50 (55%) in r²SCAN+rVV10, 0.35 (39%) in optB88-vdW and 0.16 (18%) in RPBE. On average rev-vdW-DF2 put the 7 from the gas 0.56 eV (77%) too low, the 5 splittings on the surface 0.29 eV (31%) too low and the 3 recombinations 0.28 eV (22%) too high. In rev-vdW-DF2, 29 differences between them of over 0.2 eV (0.87 on average) were 58% off, and 86% had the right sign. So rev-vdW-DF2 missed our pass mark (0.2 eV and 25%, with differences under 50% off and 85% right in sign). RPBE met it. Trends between faces are barely tested. No measured case had a halogen, a precursor or a large ligand, or was on Mo or a silicide.", "In all 26 whole reactions that were checked against tabulated enthalpies (of metal halides, carbonyls and RuO₄), all four methods put the way from the gaseous precursor to the film too far uphill, by a mean 1.6 to 1.9 eV a molecule (47% to 57% of the mean size). Their spread doesn't show this error, and how it's shared among the steps is unknown.", "A random 162 steps were searched again on PET-MAD alone, about three times as hard and from another seed. In rev-vdW-DF2 its top was over 0.1 eV lower (about 14% of a typical barrier) in 24, and that much higher in 11. Only 10 of the lower ones were converged saddles that lead to the products, and those were at most 0.5 eV lower.", "As a test of the program alone, VASP made r²SCAN+rVV10 single points on the same structures for 1099 steps of smaller fragments without spin. Its barriers differed from our DFT code's by a mean 0.004 eV (0.6% of their mean size), and by at most 0.03."], "outcome": "The top is a saddle that was converged on DFT's forces, with a negative curvature along its mode. DFT relaxations from its two sides gave the structures before and after it. Those could stop at 0.05 eV/Å, so either may be a shelf and no true minimum.", "top_above_the_reactants_eV": {"r²SCAN+rVV10": 1.16, "optB88-vdW": 1.16, "RPBE": 1.53}, "reaction_energy_eV": {"rev-vdW-DF2": 0.74, "r²SCAN+rVV10": 1.03, "optB88-vdW": 0.61, "RPBE": 0.58, "range": "0.45 eV, 61% of their mean size (0.42 eV without RPBE)", "signs": "agree"}, "rates": {"about": "By transition-state theory, at kT/h over the highest in free energy of the top and the two sides, with no tunnelling, diffusion or count of equivalent paths. Where two fragments meet, a constant is per site, and is to be multiplied by both coverages. The adsorbate's atoms vibrate harmonically on a rigid slab, with imaginary modes and those under 50 cm⁻¹ raised to that, which understates the entropy of what is loosely bound.", "°C": [200, 300, 400], "forward": {"rev-vdW-DF2_zero_point_change_to_the_top_eV": 0.02, "rev-vdW-DF2_prefactor_over_the_top_at_300_°C_per_s": "2.4e+11", "log10_rate_constant_per_s": {"rev-vdW-DF2": [-0.6, 1.5, 2.9], "r²SCAN+rVV10": [-1.2, 1.0, 2.5], "optB88-vdW": [-1.1, 1.0, 2.5], "RPBE": [-5.0, -2.2, -0.2], "range": [4.4, 3.7, 3.1], "range_without_RPBE": [0.6, 0.5, 0.4]}}, "backward": {"rev-vdW-DF2_zero_point_change_to_the_top_eV": -0.01, "rev-vdW-DF2_prefactor_over_the_top_at_300_°C_per_s": "6.3e+10", "log10_rate_constant_per_s": {"rev-vdW-DF2": [7.0, 7.6, 8.1], "r²SCAN+rVV10": [9.5, 9.7, 9.8], "optB88-vdW": [5.1, 6.1, 6.8], "RPBE": [0.9, 2.6, 3.8], "range": [8.6, 7.1, 6.0], "range_without_RPBE": [4.4, 3.6, 3.0]}}}, "in_rev-vdW-DF2": {"apart": {"Al(CH3)3*": "Al to 2 Al and 1 Cu; C to 1 Al (×2)", "CuI*": "Cu to 3 Al and 2 Cu; I to 1 Al", "Al(CH3)3I*": "C to 1 Al; I to 1 Al", "Cu*": "Cu to 3 Al and 2 Cu"}, "along_the_path": {"before": {"eV_against_the_top_on_the_structures_mesh": -0.92, "parting_Cu14–I15_Å": 2.49, "forming_Al1–I15_Å": 5.13, "bonded": "Al to 3 Al and 2 Cu; C to 1 Al (×2); Cu to 3 Al and 2 Cu; I to 1 Al"}, "top": {"eV_against_the_top_on_the_structures_mesh": 0.0, "parting_Cu14–I15_Å": 4.05, "forming_Al1–I15_Å": 3.05, "bonded": "Al to 3 Al and 2 Cu; C to 1 Al (×3); Cu to 3 Al and 2 Cu; I to 1 Cu"}, "after": {"eV_against_the_top_on_the_structures_mesh": -0.23, "parting_Cu14–I15_Å": 4.43, "forming_Al1–I15_Å": 2.7, "bonded": "Al to 2 Al and 2 Cu; C to 1 Al (×2); Cu to 3 Al and 2 Cu; I to 1 Cu"}}, "at_the_top": {"bonds_to_the_slab_Å": {"Al1–Cu(s)": [2.58, 2.71], "Al1–Al(s)": [2.67, 2.67, 2.85], "C2–Al(s)": [2.16], "C6–Al(s)": [2.2], "C10–Al(s)": [2.4], "Cu14–Cu(s)": [2.45, 2.58], "Cu14–Al(s)": [2.47, 2.47, 2.5], "I15–Cu(s)": [2.76]}, "own_bonds_Å": {"Al1–C2": 2.25, "Al1–C6": 2.19, "Al1–C10": 2.08, "Al1–I15": 3.05}, "bader_charge_e": -1.7, "bader_charges_e": {"Al1": 1.97, "C2": -0.88, "C6": -0.88, "C10": -0.84, "Cu14": -0.72, "I15": -0.52}, "work_function_eV": {"clean": 4.09, "with_it": 4.0}, "d_band_centre_of_the_bonded_atoms_when_clean_eV": -3.59, "largest_move_of_a_slab_atom_Å": 0.25, "wavenumbers_cm-1": "58i 36 66 84 104 117 124 147 164 170 187 204 217 223 259 264 334 352 375 392 471 497 528 575 634 668 708 1182 1193 1207 1358 1369 1374 1381 1391 1413 2870 2898 2901 2947 2949 2958 3005 3009 3014", "structure_Å": "Al1 0.00 0.00 1.57; C2 -1.92 0.98 2.24; H3 -1.45 0.66 3.20; H4 -1.90 2.08 2.22; H5 -2.95 0.63 2.38; C6 1.73 -1.17 2.25; H7 1.25 -0.96 3.23; H8 2.68 -0.61 2.22; H9 1.94 -2.25 2.35; C10 0.94 1.66 2.38; H11 0.72 1.26 3.39; H12 2.04 1.78 2.38; H13 0.48 2.66 2.38; Cu14 -1.26 -6.12 1.08; I15 -1.48 -2.42 2.72; Cu(s) 0.00 0.02 -1.01; Al(s) 1.20 2.07 0.03; Cu(s) -1.13 -1.91 0.03; Al(s) 1.42 -1.75 0.15; Al(s) -2.22 0.45 0.17; Cu(s) -1.35 -6.29 -1.36; Al(s) -0.08 -4.19 0.01; Cu(s) -2.44 -8.12 -0.05; Al(s) -3.51 -5.85 0.08; Al(s) 0.09 -7.94 0.10"}}, "notes": ["Past the top further bonds part, to give Al(CH3)2I* + Cu* + CH3*, so the path doesn't end at the equation's products, and any backward rate follows only from detailed balance."], "run_times": ["a search for a fragment's poses with the learned potential PET-MAD (128 atoms): 1,718 s on 16 vCPUs (Intel Xeon).", "a search for a step's saddles with the learned potential PET-MAD (130 atoms): 4,299 s on 16 vCPUs (Intel Xeon).", "rev-vdW-DF2 search for a saddle and its ends in our DFT code, with the learned potential PET-MAD choosing the steps, 2 runs (130 atoms): 1,338 to 3,894 s each on 16 vCPUs (AMD EPYC, Intel Xeon).", "rev-vdW-DF2 relaxation of a slab in our DFT code (115 atoms): 109 s on 16 vCPUs (Intel Xeon).", "rev-vdW-DF2 single point on a slab in our DFT code, with a search for lower electronic states, 3 runs (115 to 130 atoms): 36 to 1,148 s each on 16 vCPUs (AMD EPYC, Intel Xeon).", "r²SCAN+rVV10 single point on a slab in our DFT code, with a search for lower electronic states, 2 runs (115 to 130 atoms): 228 to 256 s each on 16 vCPUs (AMD EPYC).", "optB88-vdW single point on a slab in our DFT code, with a search for lower electronic states, 2 runs (115 to 130 atoms): 135 to 223 s each on 16 vCPUs (Intel Xeon).", "RPBE single point on a slab in our DFT code, with a search for lower electronic states, 2 runs (115 to 130 atoms): 85 to 111 s each on 16 vCPUs (AMD EPYC, Intel Xeon).", "searches for saddles and their ends with a learned potential, and not DFT (130 atoms): 13 s on one shared H100.", "rev-vdW-DF2 force constants of an adsorbate by finite differences in our DFT code, 3 runs (130 atoms): 620 to 941 s each on 16 vCPUs (AMD EPYC)."]}